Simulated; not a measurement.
{"formula": "MgMo2O4", "space_group": "Cm", "property": "electric field gradients and quadrupole couplings", "method": {"name": "r²SCAN+U (U = 2.7 eV on Mo)", "program": "dft", "known_error": "In our tests on 74 crystals, none a known magnet or with a U, 83 quadrupole couplings lay typically 10% from the measured ones, but small ones can be far off, and in four salts with nearly degenerate d orbitals Fe's Mössbauer splittings were mostly 1.6 to 3 times too large."}, "notes": ["The gradients are for atoms at rest. Vzz is the tensor's principal value of largest size. A coupling is the size of eQVzz/h, for the isotope's tabulated quadrupole moment Q (Stone, IAEA, INDC(NDS)-0833, 2021). A site's number counts its element's sites in the structure's order.", "The gradients are those of the magnetic state, whose order, uneven filling of the orbitals or slight distortion can give a site a gradient or an asymmetry that the structure's symmetry forbids. Where it makes a site's atoms differ, the largest is given. An NQR line leaves out the hyperfine field of that order, which would split it.", "The remaining notes are on the crystal's structure and ground state.", "The gap in r²SCAN+U may be too narrow, but a U on Mo or W can also open a gap in a crystal that is really a metal.", "r²SCAN+U can choose the wrong magnetic order, or give one to a crystal that really has none."], "caution": "Some of these results are doubtful; see the notes after them.", "structure": {"cell": {"a": 10.018, "b": 6.507, "c": 15.151, "beta": 97.69}, "sites": [["Mg", "2a", 0, 0, 0], ["Mg", "2a", 0.0149, 0, 0.2384], ["Mg", "2a", 0.0306, 0, 0.6177], ["Mg", "2a", 0.325, 0, 0.6473], ["Mg", "2a", 0.6539, 0, 0.9528], ["Mg", "2a", 0.7031, 0, 0.3264], ["Mo", "2a", 0.1957, 0, 0.4528], ["Mo", "2a", 0.2794, 0, 0.8861], ["Mo", "2a", 0.3583, 0, 0.2835], ["Mo", "2a", 0.5084, 0, 0.1117], ["Mo", "2a", 0.7361, 0, 0.5992], ["Mo", "2a", 0.8284, 0, 0.7847], ["Mo", "4b", 0.0609, 0.2517, 0.7842], ["Mo", "4b", 0.2594, 0.25, 0.114], ["Mo", "4b", 0.4594, 0.248, 0.4509], ["O", "2a", 0.0075, 0, 0.3689], ["O", "2a", 0.0226, 0, 0.8692], ["O", "2a", 0.1683, 0, 0.7302], ["O", "2a", 0.1839, 0, 0.1856], ["O", "2a", 0.3134, 0, 0.0275], ["O", "2a", 0.3901, 0, 0.5267], ["O", "2a", 0.4743, 0, 0.8487], ["O", "2a", 0.5349, 0, 0.3809], ["O", "2a", 0.6282, 0, 0.7121], ["O", "2a", 0.7017, 0, 0.1943], ["O", "2a", 0.8264, 0, 0.0435], ["O", "2a", 0.8817, 0, 0.5158], ["O", "4b", 0.0782, 0.2774, 0.0267], ["O", "4b", 0.1367, 0.2182, 0.5509], ["O", "4b", 0.2408, 0.3078, 0.8695], ["O", "4b", 0.2728, 0.2185, 0.3666], ["O", "4b", 0.3881, 0.292, 0.683], ["O", "4b", 0.4435, 0.2211, 0.2031]], "relaxed_in": "r²SCAN+U (U = 2.7 eV on Mo)", "starting_structure": "a calculated one from the Materials Project"}, "values": {"sites": {"Mg1": {"Vzz_1e21_V_per_m2": 2.68, "asymmetry": 0.17, "Vzz_axis": "at 77° to its shortest bond (to O)", "isotope": "25Mg", "quadrupole_coupling_size_MHz": 12.9, "highest_NQR_line_MHz": 3.85}, "Mg2": {"Vzz_1e21_V_per_m2": 2.34, "asymmetry": 0.08, "Vzz_axis": "at 64° to its shortest bond (to O)", "isotope": "25Mg", "quadrupole_coupling_size_MHz": 11.2, "highest_NQR_line_MHz": 3.37}, "Mg3": {"Vzz_1e21_V_per_m2": -1.94, "asymmetry": 0.32, "Vzz_axis": "towards a neighbouring O", "isotope": "25Mg", "quadrupole_coupling_size_MHz": 9.32, "highest_NQR_line_MHz": 2.74}, "Mg4": {"Vzz_1e21_V_per_m2": 3.03, "asymmetry": 0.02, "Vzz_axis": "at 80° to its shortest bond (to O)", "isotope": "25Mg", "quadrupole_coupling_size_MHz": 14.6, "highest_NQR_line_MHz": 4.38}, "Mg5": {"Vzz_1e21_V_per_m2": 1.05, "asymmetry": 0.63, "Vzz_axis": "towards a neighbouring O", "isotope": "25Mg", "quadrupole_coupling_size_MHz": 5.07, "highest_NQR_line_MHz": 1.43}, "Mg6": {"Vzz_1e21_V_per_m2": 2.1, "asymmetry": 0.17, "Vzz_axis": "at 58° to its shortest bond (to O)", "isotope": "25Mg", "quadrupole_coupling_size_MHz": 10.1, "highest_NQR_line_MHz": 3.01}, "Mo1": {"Vzz_1e21_V_per_m2": -4.83, "asymmetry": 0.61, "isotope": "95Mo", "quadrupole_coupling_size_MHz": 2.57, "highest_NQR_line_MHz": 0.724}, "Mo2": {"Vzz_1e21_V_per_m2": -19.0, "asymmetry": 0.25, "isotope": "95Mo", "quadrupole_coupling_size_MHz": 10.1, "highest_NQR_line_MHz": 2.99}, "Mo3": {"Vzz_1e21_V_per_m2": 1.83, "asymmetry": 0.81, "isotope": "95Mo", "quadrupole_coupling_size_MHz": 0.975, "highest_NQR_line_MHz": 0.266}, "Mo4": {"Vzz_1e21_V_per_m2": 5.06, "asymmetry": 0.45, "isotope": "95Mo", "quadrupole_coupling_size_MHz": 2.69, "highest_NQR_line_MHz": 0.779}, "Mo5": {"Vzz_1e21_V_per_m2": -9.84, "asymmetry": 0.22, "isotope": "95Mo", "quadrupole_coupling_size_MHz": 5.24, "highest_NQR_line_MHz": 1.56}, "Mo6": {"Vzz_1e21_V_per_m2": -5.29, "asymmetry": 0.57, "isotope": "95Mo", "quadrupole_coupling_size_MHz": 2.81, "highest_NQR_line_MHz": 0.799}, "Mo7": {"Vzz_1e21_V_per_m2": 3.09, "asymmetry": 0.5, "isotope": "95Mo", "quadrupole_coupling_size_MHz": 1.64, "highest_NQR_line_MHz": 0.472}, "Mo8": {"Vzz_1e21_V_per_m2": 7.06, "asymmetry": 0.07, "isotope": "95Mo", "quadrupole_coupling_size_MHz": 3.76, "highest_NQR_line_MHz": 1.13}, "Mo9": {"Vzz_1e21_V_per_m2": -3.73, "asymmetry": 0.55, "isotope": "95Mo", "quadrupole_coupling_size_MHz": 1.98, "highest_NQR_line_MHz": 0.565}, "O1": {"Vzz_1e21_V_per_m2": -1.52, "asymmetry": 0.06, "isotope": "17O", "quadrupole_coupling_size_MHz": 0.938, "highest_NQR_line_MHz": 0.281}, "O2": {"Vzz_1e21_V_per_m2": 2.51, "asymmetry": 0.64, "isotope": "17O", "quadrupole_coupling_size_MHz": 1.55, "highest_NQR_line_MHz": 0.436}, "O3": {"Vzz_1e21_V_per_m2": -0.51, "asymmetry": 0.12, "isotope": "17O", "quadrupole_coupling_size_MHz": 0.313, "highest_NQR_line_MHz": 0.094}, "O4": {"Vzz_1e21_V_per_m2": 0.69, "asymmetry": 0.75, "isotope": "17O", "quadrupole_coupling_size_MHz": 0.424, "highest_NQR_line_MHz": 0.117}, "O5": {"Vzz_1e21_V_per_m2": 4.6, "asymmetry": 0.06, "isotope": "17O", "quadrupole_coupling_size_MHz": 2.84, "highest_NQR_line_MHz": 0.853}, "O6": {"Vzz_1e21_V_per_m2": -1.04, "asymmetry": 0.72, "isotope": "17O", "quadrupole_coupling_size_MHz": 0.645, "highest_NQR_line_MHz": 0.179}, "O7": {"Vzz_1e21_V_per_m2": -4.35, "asymmetry": 0.84, "isotope": "17O", "quadrupole_coupling_size_MHz": 2.69, "highest_NQR_line_MHz": 0.73}, "O8": {"Vzz_1e21_V_per_m2": -0.77, "asymmetry": 0.49, "isotope": "17O", "quadrupole_coupling_size_MHz": 0.478, "highest_NQR_line_MHz": 0.137}, "O9": {"Vzz_1e21_V_per_m2": 1.81, "asymmetry": 0.37, "isotope": "17O", "quadrupole_coupling_size_MHz": 1.12, "highest_NQR_line_MHz": 0.328}, "O10": {"Vzz_1e21_V_per_m2": -1.04, "asymmetry": 0.17, "isotope": "17O", "quadrupole_coupling_size_MHz": 0.645, "highest_NQR_line_MHz": 0.192}, "O11": {"Vzz_1e21_V_per_m2": -3.08, "asymmetry": 0.69, "isotope": "17O", "quadrupole_coupling_size_MHz": 1.9, "highest_NQR_line_MHz": 0.53}, "O12": {"Vzz_1e21_V_per_m2": -4.13, "asymmetry": 0.56, "isotope": "17O", "quadrupole_coupling_size_MHz": 2.56, "highest_NQR_line_MHz": 0.728}, "O13": {"Vzz_1e21_V_per_m2": -3.0, "asymmetry": 0.26, "isotope": "17O", "quadrupole_coupling_size_MHz": 1.86, "highest_NQR_line_MHz": 0.549}, "O14": {"Vzz_1e21_V_per_m2": 3.54, "asymmetry": 0.66, "isotope": "17O", "quadrupole_coupling_size_MHz": 2.19, "highest_NQR_line_MHz": 0.612}, "O15": {"Vzz_1e21_V_per_m2": -3.79, "asymmetry": 0.3, "isotope": "17O", "quadrupole_coupling_size_MHz": 2.35, "highest_NQR_line_MHz": 0.693}, "O16": {"Vzz_1e21_V_per_m2": 0.9, "asymmetry": 0.52, "isotope": "17O", "quadrupole_coupling_size_MHz": 0.557, "highest_NQR_line_MHz": 0.159}, "O17": {"Vzz_1e21_V_per_m2": -4.27, "asymmetry": 0.87, "isotope": "17O", "quadrupole_coupling_size_MHz": 2.64, "highest_NQR_line_MHz": 0.713}, "O18": {"Vzz_1e21_V_per_m2": -0.93, "asymmetry": 0.06, "isotope": "17O", "quadrupole_coupling_size_MHz": 0.574, "highest_NQR_line_MHz": 0.172}}}, "ground_state": {"method": "r²SCAN+U", "program": "dft", "energy_above_hull_meV_per_atom": 68, "magnetic_order": "antiferromagnetic"}, "notes_on_the_results": {"notes": ["Where the asymmetry is near 1, Vzz's sign and axis say little.", "The remaining notes are on the crystal's structure and ground state.", "The crystal's relaxation began in space group P1 with 42 atoms in the primitive cell, and ended within 0.03 Å of the higher symmetry of space group Cm.", "The crystal lies 68 meV per atom above another structure of this formula, one from the Materials Project in space group Fd-3m.", "A U works against bonds between atoms of Mo or W, and favours moments in their place. In this crystal, atoms of Mo or W have moments, and their polyhedra share edges or faces. Not all such neighbours really bond. But if these do, their moments, their couplings and the gap may be false, and a form with shorter bonds may be more stable. An oxide may also seem much more stable than it is: of 36 with such moments, the U lowered the energy above the hull in 28, and by over 100 meV per atom in 11."]}, "run_times": {"this_property": ["r²SCAN+U single point with electric field gradients (84 atoms, 48 k-points, spin-polarised): 7.5 min on 16 vCPUs (AMD EPYC)."]}}